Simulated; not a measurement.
{"formula": "Zr6RuPt", "space_group": "I4/mmm", "property": "relaxed structure and formation energy", "method": {"name": "r²SCAN", "program": "dft", "known_error": "On alloys and other crystals with few anions or none in our tests, it missed measured formation enthalpies by 0.05 eV per atom and volumes by 1.5% on average. Its competing phases and elements may have used any of our builds. Put on one zero, their energies agreed within 0.13 meV per atom in nine of ten, but about one magnetic run in fifty ended in another state."}, "notes": ["A learned potential took the relaxation's first steps, and DFT finished it. No distortion of lower symmetry was looked for, except any that an order of spins or orbitals brings, so the crystal may be unstable against one.", "The values with spin–orbit coupling rest on a further run, with no atom moved. All the others leave it out.", "The hull is built from a list of measured and predicted phases of these elements, in the same method. Most of those were relaxed by a learned potential and then loosely by DFT, which in a few left the potential's cell as it was.", "In our tests the cohesive energies of 22 transition metals missed by 0.4 eV per atom on average, and a compound carries its elements' errors in proportion.", "The states at the Fermi level are averaged over about 0.1 eV.", "A label such as Zr1 counts that element's sites, in the structure's order.", "The formation energy is relative to ω-Zr (lower in r²SCAN than its usual form), hcp Ru and fcc Pt.", "Our list of phases has no other structure of this formula, so none was compared."], "structure": {"cell": {"a": 4.701, "c": 14.8}, "sites": [["Zr", "4e", 0, 0, 0.2486], ["Zr", "8g", 0, 0.5, 0.1097], ["Ru", "2a", 0, 0, 0], ["Pt", "2b", 0, 0, 0.5]], "relaxed_in": "r²SCAN", "before_relaxation": {"source": "a calculated one from the Alexandria database", "space_group": "I4/mmm", "cell": {"a": 4.722, "c": 14.76}, "sites": [["Zr", "4e", 0, 0, 0.2489], ["Zr", "8g", 0, 0.5, 0.1104], ["Ru", "2a", 0, 0, 0], ["Pt", "2b", 0, 0, 0.5]]}}, "values": {"formation_energy_eV_per_atom": -0.413, "energy_above_hull_meV_per_atom": 82, "cohesive_energy_eV_per_atom": 6.18, "band_gap_eV": 0.0, "states_at_fermi_level_per_eV_per_atom": 1.01, "unenhanced_sommerfeld_coefficient_mJ_per_K2_per_mol_of_atoms": 2.38, "density_g_per_cm3": 8.57, "volume_Å3_per_atom": 20.44, "magnetic_order": "none", "formation_energy_with_spin_orbit_eV_per_atom": -0.41, "band_gap_with_spin_orbit_eV": 0.0, "states_at_fermi_level_with_spin_orbit_per_eV_per_atom": 1.01, "dimensions_of_bonding": 3, "is_polar": false, "nearest_neighbours_Å": {"Zr–Pt": 2.86, "Zr–Ru": 2.86, "Zr–Zr": 3.12}, "neighbours": {"Zr1": "12 Zr (4 at 3.12, 4 at 3.15 and 4 at 3.32 Å)", "Zr2": "2 Ru at 2.86 Å, 2 Pt at 2.86 Å and 9 Zr at 3.12 to 3.32 Å", "Ru": "8 Zr at 2.86 Å and 4 Pt at 3.32 Å", "Pt": "8 Zr at 2.86 Å and 4 Ru at 3.32 Å"}, "lowest_mixture_of_other_formulas": [{"formula": "Zr3Pt", "space_group": "I-42m", "share_of_atoms": 0.5, "formation_energy_eV_per_atom": -0.63, "structure_is_from": "our own calculations"}, {"formula": "ZrRu", "space_group": "Pm-3m", "share_of_atoms": 0.25, "formation_energy_eV_per_atom": -0.72, "structure_is_from": "the Materials Project"}, {"formula": "Zr", "share_of_atoms": 0.25}], "energy_above_that_mixture_meV_per_atom": 82}, "notes_on_the_results": {"notes": ["No lower state came from starting with parallel or opposed spins."]}, "run_times": {"relaxation_and_ground_state": ["The learned potential PET-MAD, first guess at the structure, which DFT may not use (8 atoms): 11 s on 4 vCPUs (AMD EPYC).", "r²SCAN single point, 18 runs: from 9 s (8 atoms, 75 k-points, spin-polarised) to 50 s (8 atoms, 243 k-points, spin-polarised, light settings) on 4 vCPUs, summing to 6.0 min.", "r²SCAN single point, 2 runs (16 atoms, spin-polarised, light settings): 15 s (128 k-points) and 19 s (144 k-points) on 16 vCPUs (AMD EPYC).", "r²SCAN relaxation (8 atoms, 243 k-points, 5 steps): 18 s on 4 vCPUs (Intel Xeon).", "r²SCAN single point with band energies (8 atoms, 288 k-points, bands at 128 k-points): 16 s on 4 vCPUs (Intel Xeon).", "r²SCAN single point with density of states (8 atoms, 147 k-points, 1,176-point k-mesh for the density of states): 9 s on 4 vCPUs (AMD EPYC).", "r²SCAN+SOC single point with density of states (8 atoms, 147 k-points, 1,176-point k-mesh for the density of states): 15 s on 16 vCPUs (AMD EPYC).", "Together these used 40 vCPU-minutes."]}}